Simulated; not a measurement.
{"formula": "Cs2LiTlBi2", "space_group": "Ibam", "property": "band gap", "method": {"name": "HSE06, without phonons or spin–orbit coupling, but for the values that name the coupling", "program": "dft", "known_error": "In our tests on 27 semiconductors to which it gave under 1 eV, HSE06 missed the measured gap by 0.2 eV on average."}, "notes": ["The change that spin–orbit coupling makes to the gap is from HSE06 made self-consistent with it.", "In our tests on 16 gaps under 4 eV, HSE06 with the coupling was 0.2 eV narrower than measured on average, and it can be 1 eV narrower in an ionic crystal.", "Coordinates of k are in the reciprocal axes of the conventional cell."], "caution": "Some of these results are doubtful; see the notes after them.", "values": {"band_gap_eV": 0.12, "gap_type": "indirect", "valence_top_at": "zone-boundary point k = (0, 1, 0)", "conduction_bottom_at": "Γ", "least_direct_gap_eV": 0.22, "least_direct_gap_at": "Γ", "band_gap_with_spin_orbit_eV": 0.0}, "structure": {"cell": {"a": 7.237, "b": 17.584, "c": 7.331}, "sites": [["Cs", "8j", 0.251, 0.3299, 0], ["Li", "4a", 0, 0, 0.25], ["Tl", "4b", 0.5, 0, 0.25], ["Bi", "8j", 0.2509, 0.0947, 0]], "relaxed_in": "r²SCAN+rVV10", "starting_structure": "a calculated one from the Alexandria database"}, "ground_state": {"method": "r²SCAN+rVV10", "program": "dft", "energy_above_hull_meV_per_atom": 12, "band_gap_eV": 0.0, "band_gap_with_spin_orbit_eV": 0.0, "magnetic_order": "none"}, "notes_on_the_results": {"notes": ["With the coupling, any gap is under 0.05 eV.", "The remaining notes are on the crystal's structure and ground state.", "The ground state's bands, in r²SCAN+rVV10, touch or overlap only slightly, and that functional can close a real gap.", "Spin–orbit coupling takes the ground state's density of states at the Fermi level from 0.06 to 0.26 per eV per atom."]}, "run_times": {"this_property": ["HSE06 single point with band energies, 11 runs (12 atoms): from 13 s (9 k-points, bands at 4 k-points) to 1.8 min (3×3×3 k-mesh, bands at 4 k-points) on 16 vCPUs (Intel Xeon), summing to 6.7 min.", "HSE06+SOC single point with band energies, 3 runs (12 atoms, 3×3×3 k-mesh): from 2.4 min (bands at 3 k-points) to 6.2 min (bands at 15 k-points) on 32 vCPUs (Intel Xeon), summing to 12 min.", "Together these used 8.3 vCPU-hours."]}}